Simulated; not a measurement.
{"material": "amorphous N₃₉Si₃₇H₂₄ at 2.802 g/cm³", "family": "covalent amorphous films", "design": {"base": "Si", "second": "N", "second_percent": 39, "third": "H", "third_percent": 24, "fourth": null, "fourth_percent": 0, "packing": 104}, "nominal_atomic_percent": {"H": 24.0, "N": 39.0, "Si": 37.0}, "method": "One cell of this glass, which learned potentials quenched from the melt and DFT then relaxed. One cell's values scatter about the glass's. Springs hindered gas molecules from forming while it was hot, and where there is Si they also hinder any O from bonding to C or H. The density is an input. So fast a quench leaves far more dangling bonds than a real film has, and the composition may really crystallise or unmix. VASP then calculated the cells in r²SCAN+rVV10 at one k-point, without spin. A cell counts as relaxed if no force is over 0.15 eV/Å. A learned potential proposes how the ions follow a strain or a field, and directions in which it slides are pinned. That can leave one cell's modulus a fifth too high. The moduli are Voigt's averages, an upper bound. Neighbours are counted within 0.4 Å of the sum of their covalent radii but not across four-membered rings, and their means are over the atoms other than hydrogen. The mean bond length averages each kind of bond's median, and leaves out bonds to hydrogen. The formation energy is from the elements' crystals and molecules, whose runs had their own cutoff and k-meshes, with no correction. The electrons' responses are plain r²SCAN's. The spectrum is of independent electrons on a finer mesh, with the empty bands raised by HSE06's shift. The index is at 633 nm, from ε∞ in a finite field, with that spectrum's dispersion. A defect's absorption can pull a cell's index below √ε∞.", "check_against_measurements": {"summary": "Against measurements on deposited films, at their measured densities, this method's mean error, and its root-mean-square error in a change, were: Young's modulus 15% high and 31% (9 cases, and 4 with no value); index 31% high and 76% (10 cases, and 7 with no value); dielectric constant κ 4% low and 23% (13 cases, and 1 with no value). Over amorphous materials of all sorts, they were 1% high and 2% for 50 bond lengths, and 1% high and 13% for 53 coordination numbers. The index did no better than predicting no change. No formation energy or thermal conductivity was compared.", "properties": {"Young's modulus": {"bar": "missed, with an error in a change of 31%, against a bar of 22% and 143% for predicting no change", "least_change_taken_as_resolved": "37%"}, "dielectric constant κ": {"bar": "missed, with an error in a change of 23%, against a bar of 15% and 40% for predicting no change", "least_change_taken_as_resolved": "27%"}, "mean bond length": {"bar": "missed, with an error in a change of 2.7% among films, against a bar of 2% and 22% for predicting no change", "least_change_taken_as_resolved": "4%"}, "mean coordination number": {"bar": "missed, with an error in a change of 13% (15% among films), against a bar of 10% and 69% for predicting no change", "least_change_taken_as_resolved": "17%"}}, "failed": {"refractive index": "an error in a change of 76%, against a bar of 3.5% and 18% for predicting no change"}}, "atoms_in_the_cell": {"H": 29, "N": 47, "Si": 45}, "density_g_per_cm3": 2.802, "youngs_modulus_gpa": 197.314, "mean_coordination": 3.489, "mean_bond_length_angstrom": 1.765, "formation_energy_ev_per_atom": -0.72, "pressure_gpa": 6.085, "bulk_modulus_gpa": 143.157, "shear_modulus_gpa": 77.665, "failures": [], "structure_from_the_learned_potential": {"cubic_cell_side_angstrom": 10.496, "positions_angstrom": {"H": [[4.573, 2.07, 4.489], [9.731, 4.947, 4.392], [5.735, 8.918, 3.663], [9.082, 6.246, 6.499], [0.344, 2.034, 10.442], [4.266, 7.545, 8.323], [3.819, 9.651, 7.364], [4.868, 10.409, 5.478], [7.993, 8.912, 4.521], [8.06, 5.123, 3.192], [7.44, 2.407, 2.695], [1.944, 8.072, 9.435], [7.041, 7.259, 3.151], [5.692, 2.645, 0.875], [1.394, 0.195, 9.061], [4.935, 8.443, 5.887], [3.146, 5.717, 8.704], [5.745, 2.493, 2.906], [5.234, 0.728, 3.341], [2.535, 3.099, 6.137], [3.302, 0.675, 10.308], [2.771, 1.529, 7.812], [1.115, 4.778, 3.668], [2.876, 7.664, 6.756], [3.14, 1.546, 3.005], [8.419, 2.943, 5.109], [6.804, 0.311, 4.694], [3.362, 10.346, 1.807], [4.257, 1.942, 6.654]], "N": [[0.344, 9.802, 3.868], [5.085, 5.252, 7.143], [2.395, 0.723, 5.3], [5.231, 7.172, 0.156], [9.013, 8.21, 7.467], [1.282, 0.069, 1.191], [6.752, 1.879, 6.729], [7.77, 6.695, 0.875], [3.732, 6.709, 2.329], [0.873, 6.828, 7.999], [7.014, 1.105, 9.492], [7.635, 4.427, 7.124], [1.205, 2.949, 4.154], [0.472, 1.757, 7.013], [0.784, 9.438, 6.561], [2.789, 8.608, 4.366], [4.726, 2.601, 9.011], [6.857, 6.849, 8.451], [6.856, 6.953, 5.752], [6.622, 9.498, 7.035], [6.203, 4.248, 4.807], [5.127, 9.6, 9.552], [1.713, 3.368, 9.18], [1.974, 3.039, 1.408], [10.053, 7.798, 10.15], [3.924, 4.609, 0.255], [8.825, 1.2, 0.918], [1.646, 5.56, 3.281], [0.143, 4.316, 6.968], [6.663, 4.378, 9.613], [8.964, 0.265, 5.833], [1.509, 8.054, 1.998], [9.253, 2.773, 9.046], [3.944, 9.524, 1.948], [9.544, 0.013, 8.727], [8.491, 4.054, 0.988], [1.225, 5.66, 0.299], [3.787, 4.021, 3.403], [0.502, 6.82, 5.505], [9.333, 9.122, 1.794], [6.665, 10.16, 1.531], [9.936, 6.521, 2.353], [7.632, 8.883, 9.898], [5.92, 5.012, 2.023], [2.634, 8.619, 9.936], [4.164, 6.258, 4.911], [9.329, 5.362, 9.064]], "Si": [[9.169, 5.111, 7.35], [4.05, 1.121, 5.453], [5.156, 10.033, 7.874], [1.065, 6.397, 1.892], [2.165, 10.249, 10.213], [2.573, 2.895, 2.995], [9.868, 6.411, 4.169], [7.234, 3.318, 5.89], [0.194, 6.346, 9.509], [6.848, 7.34, 10.097], [3.307, 5.623, 3.588], [6.546, 10.144, 10.3], [0.284, 3.049, 8.172], [5.641, 5.698, 5.591], [8.656, 2.649, 1.895], [5.423, 9.955, 2.674], [7.808, 7.447, 4.391], [0.798, 1.728, 1.275], [1.24, 5.673, 6.698], [0.103, 7.883, 6.832], [9.126, 8.86, 9.091], [2.189, 4.2, 0.147], [7.609, 5.282, 1.821], [8.3, 10.445, 2.04], [8.419, 4.12, 9.801], [3.171, 2.847, 8.295], [1.608, 9.707, 5.022], [8.73, 1.255, 9.643], [7.312, 7.896, 7.152], [3.052, 8.259, 2.645], [10.338, 2.242, 3.321], [4.679, 5.915, 1.162], [5.884, 1.591, 8.23], [7.275, 0.323, 6.087], [5.271, 3.561, 10.315], [3.397, 4.966, 7.442], [6.456, 5.213, 8.128], [9.195, 7.562, 1.176], [4.229, 8.164, 9.65], [3.695, 7.786, 5.546], [1.526, 2.165, 5.683], [10.188, 0.219, 7.091], [9.424, 0.336, 4.148], [5.483, 3.862, 3.277], [0.5, 9.402, 2.194]]}}, "structure_relaxed_by_dft": {"cubic_cell_side_angstrom": 10.496, "positions_angstrom": {"H": [[4.614, 2.032, 4.457], [9.718, 4.918, 4.368], [5.695, 8.887, 3.674], [9.056, 6.243, 6.5], [0.318, 2.06, 10.477], [4.277, 7.56, 8.295], [3.8, 9.647, 7.369], [4.865, 10.415, 5.52], [8.017, 8.893, 4.497], [8.056, 5.133, 3.217], [7.415, 2.494, 2.732], [1.977, 8.109, 9.263], [7.013, 7.262, 3.168], [5.689, 2.638, 0.883], [1.385, 0.199, 9.038], [4.946, 8.465, 5.912], [3.133, 5.768, 8.69], [5.689, 2.466, 2.911], [5.197, 0.72, 3.359], [2.495, 3.119, 6.221], [3.31, 0.661, 10.289], [2.768, 1.504, 7.823], [1.138, 4.739, 3.64], [2.876, 7.631, 6.765], [3.209, 1.538, 2.991], [8.427, 2.926, 5.087], [6.77, 0.285, 4.67], [3.351, 10.328, 1.769], [4.264, 2.044, 6.619]], "N": [[0.359, 9.829, 3.869], [5.082, 5.25, 7.147], [2.414, 0.735, 5.33], [5.224, 7.158, 0.143], [9.011, 8.236, 7.463], [1.292, 0.057, 1.177], [6.736, 1.866, 6.712], [7.764, 6.707, 0.887], [3.739, 6.707, 2.342], [0.869, 6.82, 7.984], [7.016, 1.097, 9.496], [7.637, 4.411, 7.126], [1.245, 2.939, 4.146], [0.442, 1.75, 7.012], [0.772, 9.439, 6.553], [2.797, 8.618, 4.375], [4.728, 2.608, 8.99], [6.873, 6.843, 8.451], [6.86, 6.951, 5.75], [6.599, 9.495, 7.038], [6.206, 4.246, 4.81], [5.119, 9.6, 9.55], [1.731, 3.35, 9.164], [1.989, 3.033, 1.407], [10.042, 7.796, 10.145], [3.928, 4.607, 0.249], [8.804, 1.226, 0.955], [1.633, 5.563, 3.287], [0.148, 4.324, 6.98], [6.669, 4.377, 9.615], [8.948, 0.254, 5.833], [1.511, 8.05, 2.012], [9.261, 2.775, 9.07], [3.942, 9.512, 1.925], [9.543, 0.017, 8.752], [8.509, 4.075, 1.002], [1.229, 5.651, 0.293], [3.792, 4.032, 3.413], [0.496, 6.811, 5.498], [9.334, 9.126, 1.81], [6.663, 10.144, 1.554], [9.934, 6.53, 2.353], [7.624, 8.884, 9.906], [5.92, 5.008, 2.027], [2.611, 8.606, 9.888], [4.174, 6.272, 4.915], [9.337, 5.362, 9.072]], "Si": [[9.167, 5.112, 7.359], [4.069, 1.146, 5.47], [5.133, 10.037, 7.875], [1.067, 6.394, 1.885], [2.161, 10.237, 10.187], [2.617, 2.88, 2.987], [9.894, 6.375, 4.152], [7.243, 3.308, 5.882], [0.203, 6.35, 9.508], [6.846, 7.333, 10.097], [3.299, 5.629, 3.604], [6.53, 10.14, 10.315], [0.283, 3.041, 8.176], [5.648, 5.697, 5.59], [8.645, 2.681, 1.937], [5.404, 9.946, 2.685], [7.826, 7.426, 4.387], [0.814, 1.718, 1.288], [1.246, 5.67, 6.688], [0.094, 7.883, 6.822], [9.117, 8.864, 9.1], [2.199, 4.188, 0.139], [7.609, 5.297, 1.835], [8.298, 10.445, 2.047], [8.426, 4.127, 9.819], [3.179, 2.843, 8.252], [1.622, 9.723, 5.031], [8.728, 1.263, 9.672], [7.313, 7.898, 7.154], [3.058, 8.26, 2.651], [10.369, 2.263, 3.319], [4.678, 5.907, 1.167], [5.896, 1.588, 8.234], [7.252, 0.306, 6.066], [5.276, 3.552, 10.308], [3.406, 4.974, 7.465], [6.462, 5.206, 8.126], [9.191, 7.575, 1.176], [4.221, 8.157, 9.64], [3.709, 7.798, 5.56], [1.511, 2.17, 5.697], [10.167, 0.211, 7.102], [9.459, 0.368, 4.167], [5.488, 3.853, 3.283], [0.509, 9.404, 2.196]]}}, "run_times": ["melt and quenches on learned NEPs in LAMMPS, and an anneal on PET-MAD-S 1.6, 6 runs (120 to 121 atoms): 3,690 to 3,866 s each on 4 vCPUs (Intel Xeon).", "r²SCAN+rVV10 relaxation in VASP, 5 runs (120 to 121 atoms): 420 to 1,811 s each on 16 vCPUs (AMD EPYC).", "r²SCAN response to a field in VASP, 4 runs (120 to 121 atoms): 717 to 1,228 s each on 16 vCPUs (AMD EPYC).", "r²SCAN+rVV10 force constants in VASP, 4 runs (120 to 121 atoms): 437 to 1,048 s each on 16 vCPUs (AMD EPYC, Intel Xeon).", "r²SCAN+rVV10 elastic constants in VASP, 5 runs (120 to 121 atoms): 837 to 1,407 s each on 16 vCPUs (AMD EPYC).", "HSE06 levels in VASP, 4 runs (120 to 121 atoms): 96 to 129 s each on 16 vCPUs (AMD EPYC, Intel Xeon).", "r²SCAN optical spectrum in VASP, 4 runs (120 to 121 atoms): 371 to 505 s each on 16 vCPUs (AMD EPYC, Intel Xeon)."]}